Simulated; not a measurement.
{"material": "amorphous SiO₂/largely crystalline HfO₂ with an oxide layer of 50% Al and 50% P", "family": "dipole layers between amorphous silica and largely crystalline hafnia", "design": {"dopant": "P", "codopant": "Al", "share": 50}, "added_cations_1e14_per_cm2": {"Al": 3.63, "P": 3.63}, "method": "Learned potentials made this structure. NEP89 quenched the two films, and PET-MAD relaxed them, and then, with every mass set to 25 u, melted the middle of the stack at 5000 K, held it at 3200 K for 4.5 ps, cooled it to 1400 K in 9 ps and then to 100 K, and relaxed it. r²SCAN at 500 eV (PAW, Γ point, dipole correction) then relaxed it for up to 12 steps, towards 0.12 eV/Å. Atoms tagged 0 stayed where the potentials put them, and those tagged 2 moved as one body. The undoped stacks' and crystalline oxides' values were calculated beforehand in the DFT code, with the same PAW files. A threshold shift is the vacuum step of a blank, which is the same stack with a layer of HfO₂, less this stack's. In trials with P alone, no chain of bonds joined the silica to the hafnia in 3 of 16 cells. The shift of such a cell is that of two separate faces with the oxide between them, and not of a bonded gate stack.", "check_against_measurements": "This method missed its check: for six elements, differences between mean shifts were 0.32 V off, where 0.25 was allowed and predicting no change gives 0.44. That supports a large change's direction, and not its size. The other quantities are unchecked. Measured with Al alone, in other stacks: +40 mV for each 10¹⁴/cm² (Suarez-Segovia et al., IEEE Electron Device Letters), and +0.12 V for 0.56 nm of its oxide (Zheng et al., IEEE Transactions on Electron Devices, 2022). No measured shift was compared for P.", "limits": "There is no silicon channel, gate metal or fixed charge, and the layer was put at the interface by hand. The potentials have no explicit long-range electrostatics. PET-MAD's energies favour large dipoles more than r²SCAN's do, so it probably exaggerates differences between layers. The slab's free faces can set its gap. The melt's height is fixed by an assumed volume for each oxide, which the added thickness mostly repeats.", "note": "This is one small glass. Its step scatters from glass to glass by 0.6 to 1.2 V, depending on the layer, so only the mean of many is a prediction. A state's shares are as the DFT code divides it among the atoms, and another division would give other shares.", "zero_of_the_shifts": "The blank only adds HfO₂ to HfO₂, which should shift nothing, yet its vacuum step lies 0.26 ± 0.05 V from that of the stack with no layer, for an unknown cause. So the zero of these shifts is unsure by about that much, and those from the blank were mostly more negative than the measured ones. This layer's mean shift is negative from the blank and positive from the stack with no layer, so the calculation doesn't show which way it moves a threshold.", "threshold_shift_of_all_cells_V": {"mean": -0.025, "standard_error": 0.11, "cells": 124, "mean_from_the_stack_with_no_layer": 0.246}, "r2SCAN": {"vacuum_step_hafnia_less_silica_eV": -2.672, "slab_gap_eV": 3.679, "highest_filled_state_shares": {"Si": 0.03, "O": 0.96, "Hf": 0.0, "P": 0.0, "Al": 0.01}, "lowest_empty_state_shares": {"Si": 0.0, "O": 0.39, "Hf": 0.61, "P": 0.0, "Al": 0.0}, "threshold_shift_V": 1.046, "largest_force_left_eV_per_angstrom": 0.085, "dopants": {"Al": {"effective_coordination_number": 4.09, "oxygen_bond_angstrom": 1.784, "share_of_its_oxygens_on_Si": 0.47, "share_of_its_oxygens_on_Hf": 0.27}, "P": {"effective_coordination_number": 3.88, "oxygen_bond_angstrom": 1.538, "share_of_its_oxygens_on_Si": 0.13, "share_of_its_oxygens_on_Hf": 0.47}}, "Si_O_Si_bridges": 43, "oxygens_on_one_Si": 10, "O_O_bonds": 0}, "structure_from_the_learned_potentials": {"cell_angstrom": [10.5, 10.5, 30.0], "elements": "Si Si O O Si O O Si O Si Si Si O O O O Si Si O O O O Si O O O O O Si O Si O O O O O Si O Si O Si O O O O O O O O O Si O Si Si Si Si O Si O O O O O Si Si O O O O O O Si O O O O O O Hf O O O O O Hf O O Hf O Hf O O Hf O O O Hf Hf O Hf Hf O O Hf O O O O Hf Hf O Hf Hf Hf O O O O Hf O O O O O O O Hf O Hf Hf O O Hf O O O O Hf Hf Hf O Hf O O O P O O O O P P O O Al O O Al O O O O Al O Al P O O", "tags": "100111101110010111010010101001011010100111000111111010001110000100111010112212212112222221111121121222211212222121211112221111112122212121211122111111111111111111111111", "positions_angstrom": [[6.373, 8.167, 14.676], [10.06, 7.42, 6.579], [2.42, 7.739, 7.717], [3.428, 8.229, 10.158], [0.817, 2.343, 13.726], [0.851, 3.489, 9.832], [6.786, 3.727, 10.946], [6.4, 3.985, 7.125], [7.128, 8.905, 13.45], [2.979, 0.905, 12.146], [8.405, 2.11, 14.253], [7.18, 6.887, 6.273], [9.618, 8.591, 7.631], [4.135, 2.078, 11.985], [2.889, 2.609, 8.641], [0.433, 9.514, 9.896], [0.989, 4.002, 11.363], [7.879, 3.667, 9.783], [6.654, 5.325, 6.183], [0.32, 5.419, 11.726], [2.307, 5.9, 5.922], [6.117, 7.909, 5.542], [4.047, 3.695, 11.72], [0.992, 3.598, 7.116], [4.31, 4.193, 10.215], [8.722, 7.001, 5.713], [9.582, 7.397, 10.737], [6.251, 1.048, 8.689], [8.091, 9.01, 7.996], [5.026, 4.622, 12.72], [3.432, 8.661, 8.568], [2.046, 0.892, 10.818], [1.264, 3.543, 14.829], [0.709, 1.144, 8.563], [8.326, 2.056, 9.742], [4.889, 4.062, 7.695], [9.318, 5.874, 11.248], [2.571, 5.163, 8.396], [4.986, 8.916, 6.167], [5.563, 5.291, 20.154], [1.524, 0.116, 9.487], [9.34, 9.604, 12.088], [0.806, 8.001, 5.675], [0.138, 6.085, 7.34], [6.625, 2.439, 6.544], [7.853, 0.753, 13.648], [6.994, 0.262, 11.346], [8.099, 5.811, 12.288], [0.265, 2.909, 12.328], [9.04, 4.752, 10.1], [2.959, 8.391, 11.756], [2.778, 10.134, 8.56], [10.405, 8.713, 11.206], [1.266, 2.675, 8.45], [3.678, 4.028, 8.762], [6.469, 0.862, 7.064], [2.077, 1.384, 13.438], [7.852, 10.071, 12.574], [7.694, 3.364, 13.598], [7.447, 4.266, 8.324], [7.717, 10.283, 7.008], [4.834, 8.659, 7.773], [3.55, 8.438, 5.48], [7.403, 0.694, 9.827], [1.484, 5.181, 7.17], [7.299, 7.582, 7.758], [2.5, 4.115, 11.988], [8.051, 9.737, 9.423], [9.99, 1.787, 14.447], [5.354, 0.035, 6.14], [3.513, 9.878, 12.285], [2.321, 7.546, 6.103], [3.142, 10.087, 16.468], [4.97, 1.038, 15.454], [3.713, 4.356, 24.468], [6.159, 7.851, 24.516], [7.428, 9.483, 18.89], [6.478, 6.099, 22.704], [7.595, 0.851, 22.984], [4.967, 9.075, 15.074], [3.758, 6.096, 22.508], [0.313, 5.762, 19.463], [2.533, 7.766, 20.878], [9.012, 9.598, 22.507], [7.596, 4.35, 22.99], [8.966, 7.851, 24.465], [3.712, 0.852, 24.459], [2.347, 7.848, 22.986], [6.154, 0.846, 24.509], [1.747, 4.296, 18.649], [6.102, 2.545, 17.627], [3.772, 5.781, 15.293], [8.835, 9.604, 20.397], [0.898, 0.217, 17.289], [8.96, 0.853, 24.46], [4.947, 0.522, 19.999], [1.36, 7.638, 18.98], [10.26, 6.099, 24.093], [10.082, 8.17, 19.728], [2.347, 4.35, 22.99], [5.012, 9.597, 24.088], [6.477, 2.601, 22.702], [1.232, 9.6, 22.706], [6.468, 7.927, 18.089], [10.255, 0.567, 20.321], [6.158, 4.346, 24.52], [8.515, 3.871, 18.467], [9.006, 2.604, 22.508], [5.009, 6.097, 24.096], [2.344, 0.851, 22.988], [3.757, 2.607, 22.509], [8.979, 6.222, 20.254], [7.598, 7.848, 22.989], [4.016, 2.449, 20.427], [1.228, 6.098, 22.699], [2.791, 2.402, 18.844], [7.608, 6.411, 18.739], [7.884, 7.836, 20.967], [9.068, 2.567, 20.207], [8.964, 4.356, 24.466], [3.76, 9.596, 22.503], [1.227, 2.599, 22.698], [2.607, 0.893, 20.904], [8.57, 1.483, 18.42], [2.894, 4.313, 20.671], [0.444, 2.963, 19.743], [1.296, 1.01, 19.134], [7.707, 0.899, 20.789], [10.259, 9.598, 24.095], [3.914, 6.176, 20.398], [0.909, 7.847, 24.516], [0.903, 0.851, 24.517], [5.009, 2.599, 24.094], [5.955, 2.783, 19.942], [0.907, 4.347, 24.516], [8.148, 4.391, 20.826], [3.716, 7.85, 24.458], [3.724, 9.513, 20.397], [10.258, 2.6, 24.093], [6.579, 0.979, 18.876], [7.001, 8.07, 16.181], [6.575, 4.398, 18.738], [6.483, 9.598, 22.696], [9.006, 6.101, 22.507], [5.449, 10.048, 17.394], [4.432, 4.854, 16.317], [5.961, 6.741, 14.127], [1.327, 8.389, 11.941], [2.745, 6.146, 18.773], [7.8, 2.102, 15.816], [0.43, 3.973, 16.081], [1.511, 9.647, 16.349], [3.576, 7.202, 12.618], [1.072, 5.138, 16.8], [4.426, 6.125, 13.647], [1.093, 9.634, 14.958], [3.461, 4.147, 17.239], [6.014, 2.378, 15.908], [1.426, 8.273, 17.082], [0.402, 2.828, 17.187], [5.241, 3.849, 15.447], [9.435, 4.083, 15.826], [8.956, 2.753, 17.136], [4.858, 8.005, 19.516], [6.966, 4.494, 12.495], [4.633, 10.189, 16.082], [5.509, 5.559, 17.257], [2.181, 9.594, 19.188]]}, "structure_after_r2SCAN": {"cell_angstrom": [10.5, 10.5, 30.0], "elements": "Si Si O O Si O O Si O Si Si Si O O O O Si Si O O O O Si O O O O O Si O Si O O O O O Si O Si O Si O O O O O O O O O Si O Si Si Si Si O Si O O O O O Si Si O O O O O O Si O O O O O O Hf O O O O O Hf O O Hf O Hf O O Hf O O O Hf Hf O Hf Hf O O Hf O O O O Hf Hf O Hf Hf Hf O O O O Hf O O O O O O O Hf O Hf Hf O O Hf O O O O Hf Hf Hf O Hf O O O P O O O O P P O O Al O O Al O O O O Al O Al P O O", "tags": "100111101110010111010010101001011010100111000111111010001110000100111010112212212112222221111121121222211212222121211112221111112122212121211122111111111111111111111111", "positions_angstrom": [[6.542, 8.022, 14.502], [10.06, 7.42, 6.579], [2.42, 7.739, 7.717], [3.466, 8.207, 10.142], [0.876, 2.309, 13.647], [0.845, 3.496, 9.81], [6.801, 3.676, 10.917], [6.4, 3.985, 7.125], [7.249, 8.726, 13.235], [3.007, 0.854, 12.096], [8.481, 1.954, 14.188], [7.18, 6.887, 6.273], [9.618, 8.591, 7.631], [4.172, 2.009, 11.891], [2.889, 2.609, 8.641], [0.469, 9.433, 9.839], [1.002, 3.957, 11.343], [7.9, 3.651, 9.759], [6.654, 5.325, 6.183], [0.354, 5.371, 11.736], [2.307, 5.9, 5.922], [6.117, 7.909, 5.542], [4.063, 3.627, 11.68], [0.992, 3.598, 7.116], [4.315, 4.205, 10.209], [8.722, 7.001, 5.713], [9.58, 7.35, 10.794], [6.251, 1.048, 8.689], [8.091, 9.01, 7.996], [5.046, 4.528, 12.687], [3.432, 8.661, 8.568], [2.017, 0.842, 10.818], [1.327, 3.565, 14.676], [0.709, 1.144, 8.563], [8.366, 2.051, 9.691], [4.889, 4.062, 7.695], [9.346, 5.815, 11.282], [2.571, 5.163, 8.396], [4.986, 8.916, 6.167], [5.792, 5.162, 20.004], [1.512, 0.093, 9.465], [9.449, 9.624, 12.022], [0.806, 8.001, 5.675], [0.138, 6.085, 7.34], [6.625, 2.439, 6.544], [7.957, 0.536, 13.715], [7.074, 0.308, 11.356], [8.173, 5.66, 12.365], [0.26, 2.838, 12.264], [9.052, 4.736, 10.102], [3.004, 8.352, 11.729], [2.778, 10.134, 8.56], [10.463, 8.657, 11.168], [1.266, 2.675, 8.45], [3.678, 4.028, 8.762], [6.469, 0.862, 7.064], [2.15, 1.371, 13.401], [7.942, 9.996, 12.495], [7.664, 3.145, 13.531], [7.447, 4.266, 8.324], [7.717, 10.283, 7.008], [4.834, 8.659, 7.773], [3.55, 8.438, 5.48], [7.428, 0.706, 9.807], [1.484, 5.181, 7.17], [7.299, 7.582, 7.758], [2.513, 4.019, 11.972], [8.044, 9.728, 9.427], [10.079, 1.726, 14.406], [5.354, 0.035, 6.14], [3.549, 9.837, 12.259], [2.321, 7.546, 6.103], [3.378, 9.932, 16.334], [5.129, 0.95, 15.298], [4.014, 4.214, 24.296], [6.459, 7.708, 24.344], [7.67, 9.352, 18.707], [6.779, 5.957, 22.532], [7.896, 0.709, 22.812], [5.174, 8.977, 14.903], [4.058, 5.953, 22.336], [0.558, 5.624, 19.336], [2.788, 7.636, 20.71], [9.313, 9.456, 22.335], [7.896, 4.208, 22.818], [9.267, 7.709, 24.293], [4.013, 0.709, 24.287], [2.647, 7.706, 22.814], [6.454, 0.704, 24.337], [1.937, 4.168, 18.474], [6.217, 2.439, 17.492], [3.878, 5.717, 15.22], [9.079, 9.458, 20.207], [1.152, 0.134, 17.13], [9.26, 0.711, 24.288], [5.194, 0.392, 19.817], [1.589, 7.516, 18.792], [10.561, 5.956, 23.921], [10.288, 8.025, 19.483], [2.648, 4.208, 22.818], [5.312, 9.454, 23.916], [6.778, 2.459, 22.53], [1.533, 9.457, 22.534], [6.702, 7.804, 17.907], [10.494, 0.417, 20.142], [6.458, 4.204, 24.348], [8.71, 3.753, 18.344], [9.306, 2.462, 22.336], [5.31, 5.955, 23.924], [2.644, 0.708, 22.816], [4.057, 2.464, 22.337], [9.213, 6.082, 20.06], [7.899, 7.706, 22.818], [4.264, 2.315, 20.243], [1.528, 5.956, 22.527], [3.022, 2.259, 18.683], [7.82, 6.28, 18.562], [8.145, 7.696, 20.8], [9.302, 2.43, 20.047], [9.265, 4.214, 24.294], [4.06, 9.454, 22.331], [1.527, 2.457, 22.526], [2.873, 0.752, 20.739], [8.79, 1.379, 18.256], [3.142, 4.173, 20.503], [0.676, 2.807, 19.584], [1.55, 0.869, 18.989], [7.958, 0.748, 20.621], [10.56, 9.456, 23.923], [4.136, 6.038, 20.214], [1.209, 7.704, 24.344], [1.203, 0.708, 24.345], [5.309, 2.457, 23.923], [6.221, 2.654, 19.803], [1.208, 4.204, 24.344], [8.408, 4.265, 20.686], [4.016, 7.707, 24.286], [3.985, 9.374, 20.215], [10.558, 2.457, 23.921], [6.814, 0.853, 18.684], [7.199, 7.923, 15.994], [6.775, 4.276, 18.573], [6.783, 9.455, 22.524], [9.306, 5.959, 22.335], [5.698, 9.944, 17.208], [4.568, 4.768, 16.195], [6.054, 6.6, 14.013], [1.375, 8.321, 11.906], [2.961, 6.025, 18.602], [7.935, 2.02, 15.761], [0.54, 3.991, 15.951], [1.744, 9.552, 16.186], [3.638, 7.165, 12.587], [1.207, 5.132, 16.677], [4.488, 6.054, 13.561], [1.331, 9.564, 14.796], [3.596, 4.028, 17.092], [6.146, 2.305, 15.766], [1.623, 8.182, 16.911], [0.585, 2.816, 17.029], [5.377, 3.779, 15.32], [9.541, 4.073, 15.737], [9.151, 2.669, 16.991], [5.094, 7.87, 19.322], [6.986, 4.382, 12.486], [4.853, 10.084, 15.915], [5.642, 5.454, 17.145], [2.435, 9.451, 19.024]]}, "run_times": ["melt and quench of 2 cells with the learned potential PET-MAD, 64 runs (168 atoms): 2,604 to 7,128 s each on 4 vCPUs (AMD EPYC, Intel Xeon).", "r²SCAN relaxation, 127 runs (168 atoms): 114 to 1,436 s each on 16 vCPUs (AMD EPYC, Intel Xeon).", "HSE06 single point, 4 runs (168 atoms): 409 to 771 s each on 16 vCPUs (AMD EPYC, Intel Xeon)."]}